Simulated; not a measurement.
{"formula": "Er2Ti2O7", "space_group": "Fd-3m", "property": "band gap", "method": {"name": "HSE06, without phonons or spin–orbit coupling", "program": "our DFT code"}, "notes": ["Real 4f levels can lie within the gap, and absorb light below it.", "The remaining notes are on the crystal's structure and ground state.", "Er is calculated as trivalent, with its 4f electrons held in the core, so their moment and levels are left out. Its PAW file is pslibrary's, regenerated with an added f projector that was set by agreement with VASP."], "caution": "The crystal's structure or ground state is in some doubt; see the notes after the results.", "values": {"band_gap_eV": 4.48, "gap_type": "indirect, but nearly direct", "valence_top_at": "X", "conduction_bottom_at": "Γ", "least_direct_gap_eV": 4.49, "least_direct_gap_at": "Γ"}, "structure": {"origin_choice": 2, "cell": {"a": 10.027}, "sites": [["Er", "16c", 0, 0, 0], ["Ti", "16d", 0.5, 0.5, 0.5], ["O", "8a", 0.125, 0.125, 0.125], ["O", "48f", 0.4185, 0.125, 0.125]], "relaxed_in": "r²SCAN", "starting_structure": "a calculated one from the Materials Project"}, "ground_state": {"method": "r²SCAN", "program": "our DFT code", "energy_above_hull_meV_per_atom": 0, "band_gap_eV": 3.26, "magnetic_order_without_4f_moments": "none"}, "notes_on_the_results": {"notes": ["The remaining notes are on the crystal's structure and ground state.", "Learned potentials relaxed some other structures of this formula and put them higher, and DFT didn't calculate them, so one may still be lower."], "on_the_method": {"known_error": "In our tests on 35 oxides of early transition metals to which it gave over 4 eV, HSE06's gap was always wider than the measured one, mostly an edge of absorption, by 1.0 eV on average."}}, "run_times": {"this_property": ["Our DFT code, HSE06 single point with band energies (22 atoms, 3×3×3 k-mesh, bands at 5 k-points): 1.7 min on 16 vCPUs (AMD EPYC)."]}}